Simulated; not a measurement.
{"formula": "Sr6Co(CN2)2N3", "space_group": "P2_12_12", "property": "surface energy and band edges", "of": {"face": "(0 1 0)", "termination": "half a plane of N, with C at 0.42 Å beneath it as cut"}, "method": {"name": "r²SCAN on a slab, with HSE06 for the band edges that are marked so", "program": "dft", "known_error": "Magnets with a gap are untested, and on ten faces of other crystals ionisation energies were on average 0.8 eV too low in r²SCAN and 0.4 eV off in HSE06, and up to 1.7 and 1.1 too low."}, "notes": ["The slab was started in the crystal's magnetic order, and no other was tried at the face.", "The band edges are the crystal's own, and leave out the face's states in the gap.", "The moments are sizes, for each element's outermost atoms, however deep those lie. Each is within a sphere whose radius is about 0.4 of its atom's shortest bond, so a change in that bond at the face changes the value by that alone.", "The cut leaves half of one plane on each side, and a face that ends in a whole plane can have very different values.", "The cut breaks 26.3 Sr–N (2.71 to 3.07 Å) and 5.3 Sr–C (2.73 Å) bonds per nm², for the two new faces together.", "The slab's atoms weren't shaken in DFT, so any distortion that orders the orbitals at the face may have been missed. In our tests with a U on six faces whose ions have a choice of orbitals, shaking lowered two surface energies, by 12 and 23%.", "The slab is bare and stoichiometric. A learned potential (PET-OMat) chose its cut and starting positions, from which r²SCAN relaxed it, with its middle held. A reconstruction may have been missed.", "The remaining notes are on the crystal's structure and ground state.", "r²SCAN can choose the wrong magnetic order, or give one to a crystal that really has none."], "caution": "Some of these results are doubtful; see the notes after them.", "values": {"surface_energy_J_per_m2": 0.7, "ionisation_energy_eV": 2.81, "electron_affinity_eV": 1.79, "ionisation_energy_hse06_eV": 3.81, "electron_affinity_hse06_eV": 1.48, "gap_at_face_eV": 0.34, "empty_surface_states_below_conduction_bottom_eV": 0.68, "tensile_surface_stress_averaged_over_directions_N_per_m": 0.2, "outer_atoms_move_out_from_slab_middle_A": {"N": -0.54}, "moment_within_spheres_of_topmost_atoms_μB": {"Co": 1.58}, "their_moment_within_spheres_in_the_crystal_μB": {"Co": 1.59}}, "structure": {"cell": {"a": 9.853, "b": 14.619, "c": 3.856}, "sites": [["Sr", "4c", 0.0723, 0.3897, 0.4384], ["Sr", "4c", 0.0936, 0.8377, 0.9936], ["Sr", "4c", 0.2453, 0.559, 0.9385], ["Co", "2a", 0, 0, 0.5223], ["C", "4c", 0.2294, 0.2213, 0.6864], ["N", "2b", 0, 0.5, 0.9333], ["N", "4c", 0.136, 0.2498, 0.8688], ["N", "4c", 0.1659, 0.947, 0.5259], ["N", "4c", 0.1687, 0.694, 0.4675]], "relaxed_in": "r²SCAN", "starting_structure": "a calculated one from the Materials Project", "slab": {"atoms": 128, "thickness_A": 29.2, "surface_cell": {"a": 7.71, "b": 9.85, "gamma": 90.0}}}, "ground_state": {"method": "r²SCAN", "program": "dft", "energy_above_hull_meV_per_atom": 0, "magnetic_order": "antiferromagnetic"}, "notes_on_the_results": {"notes": ["Relaxing moves N atoms by up to 1.4 Å, so the values are of a face that has rearranged, and may no longer end as it was cut.", "The remaining notes are on the crystal's structure and ground state.", "Without a U, the gap in r²SCAN of a compound with moments on an open d shell can be several times too narrow."]}, "run_times": {"this_property": ["The learned potential PET-OMat, first guess at the structure, which DFT may not use (64 atoms): 18 s on 4 vCPUs (AMD EPYC).", "The learned potential PET-OMat, screening and relaxations of candidate slabs, 6 runs: from 13 s (at most 96 atoms) to 28 min (at most 200 atoms, 12 faces) on 16 vCPUs, summing to 45 min.", "r²SCAN single point, 15 runs (spin-polarised): from 55 s (64 atoms, 18 k-points) to 25 min (192 atoms, 6 k-points, cell with vacuum) on 16 vCPUs (AMD EPYC), summing to 1.8 h.", "r²SCAN single point, 4 runs (32 k-points, spin-polarised, cell with vacuum): from 25 min (128 atoms) to 54 min (192 atoms) on 32 vCPUs, summing to 2.8 h.", "r²SCAN relaxation in a fixed cell, 5 runs (spin-polarised, cell with vacuum): from 3.0 min (64 atoms, 6 k-points, 9 steps) to 13 min (128 atoms, 6 k-points, 12 steps) on 16 vCPUs (AMD EPYC), summing to 42 min.", "r²SCAN relaxation in a fixed cell, 3 runs (spin-polarised, cell with vacuum): from 14 min (192 atoms, 6 k-points, 8 steps) to 48 min (192 atoms, 15 k-points, 7 steps) on 32 vCPUs, summing to 78 min.", "r²SCAN single point with band energies, 3 runs (spin-polarised): from 28 s (64 atoms, 8 k-points, bands at 1 k-point) to 50 min (192 atoms, 8 k-points, bands at 17 k-points, cell with vacuum) on 16 vCPUs (AMD EPYC), summing to 59 min.", "HSE06 single point (64 atoms, 4 k-points, spin-polarised): 95 s on 32 vCPUs (AMD EPYC).", "HSE06 single point, 2 runs (128 atoms, spin-polarised, cell with vacuum): 22 min (3 k-points) and 23 min (6 k-points) on 32 vCPUs.", "HSE06 single point (64 atoms, 6 k-points, spin-polarised, cell with vacuum): 9.4 min on 16 vCPUs (AMD EPYC).", "Together these used 225 vCPU-hours.", "These runs were for 4 cuts of its faces together."]}}